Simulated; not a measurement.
{"formula": "Mn2TaS6", "space_group": "C2/m", "property": "phonon spectrum", "method": {"name": "harmonic phonons by finite displacements in r²SCAN+rVV10", "program": "The DFT code for the forces and phonopy 4.13 for the interpolation, with our own scripts for the force constants and sums", "known_error": "In our tests on crystals that r²SCAN makes magnetic metals, the highest optical frequency at Γ, without any longitudinal shift, was typically 4% from the measured one and at worst 19% (12 crystals), but it gave a stable ferromagnet (hcp Co) a large imaginary mode in two programs."}, "notes": ["The force constants are from frozen waves at 6 distinct wavevectors, on a superlattice that is at least 6 Å across. The softest waves were calculated again with more k-points.", "The electrons are smeared by 0.15 eV, which weakens any anomaly that comes from the Fermi surface.", "The sums over the modes are given whether or not the crystal survives to each temperature, and leave out anharmonicity, thermal expansion, the electrons' part and the spins' part.", "The k-points can move a metal's low modes far: in our tests a denser mesh raised one by half in one metal, and made a large imaginary one real in another.", "An instability that the Fermi surface causes between the calculated wavevectors could be missed, as could a weak one to a uniform strain.", "The Debye temperature is that of a Debye spectrum with the same mean frequency, and can lie far from the usual one, which rests on the sound waves.", "The dispersion's lines are in the reciprocal axes of the conventional cell, and run from Γ up to the wave that doubles the primitive cell. A point with * is interpolated, which is least sure for the lowest branches, and can make a real mode imaginary. On a superlattice under 10 Å across, a low mode with * can be off by half or more, as one was in our test of HfVGe.", "Wavevectors q are in the reciprocal axes of the conventional cell.", "The values leave out spin–orbit coupling.", "The remaining notes are on the crystal's structure and ground state.", "Without a U, r²SCAN+rVV10 can turn an insulating sulfide or selenide with moments into a metal, as r²SCAN did GaV₄S₈ in our tests, though most such metals had no gap in HSE06 either.", "r²SCAN+rVV10 can give a metal moments that are too large, or that the real one lacks, and can choose the wrong order."], "caution": "Some of these results are doubtful; see the notes after them.", "values": {"has_imaginary_modes": false, "highest_frequency_cm-1": 398, "optical_frequencies_at_gamma_cm-1": [28, 38, 50, 52, 68, 70, 72, 96, 115, 118, 118, 120, 129, 148, 156, 173, 186, 196, 197, 206, 210, 240, 247, 248, 254, 255, 262, 266, 267, 270, 271, 275, 280, 280, 288, 292, 292, 309, 309, 310, 323, 328, 340, 347, 349, 360, 361, 367, 373, 390, 395], "frequencies_at_zone_boundary_cm-1": {"q = (1, 0, 0)": [17, 21, 29, 35, 49, 52, 53, 66, 72, 74, 101, 112, 119, 120, 122, 127, 148, 157, 174, 186, 194, 198, 206, 209, 238, 248, 248, 254, 255, 264, 265, 267, 269, 270, 275, 278, 280, 289, 292, 293, 305, 307, 311, 322, 330, 334, 346, 354, 356, 362, 370, 376, 390, 397], "q = (0, 0, 1/2)": [19, 20, 24, 27, 46, 48, 55, 62, 63, 65, 90, 115, 118, 121, 123, 126, 147, 163, 170, 186, 195, 196, 198, 209, 242, 247, 250, 255, 255, 263, 266, 267, 270, 270, 276, 279, 280, 287, 292, 295, 307, 309, 310, 320, 329, 342, 347, 348, 358, 359, 371, 371, 390, 395], "q = (1, 0, 1/2)": [23, 30, 40, 45, 45, 49, 57, 64, 64, 66, 95, 114, 119, 120, 122, 126, 148, 166, 172, 186, 196, 196, 197, 210, 241, 248, 250, 254, 255, 264, 265, 267, 269, 269, 275, 277, 280, 288, 292, 294, 305, 306, 312, 319, 332, 339, 341, 352, 358, 360, 373, 374, 390, 398], "q = (1/2, 1/2, 0)": [37, 40, 74, 74, 118, 121, 130, 132, 134, 136, 136, 140, 161, 161, 163, 164, 169, 170, 198, 200, 205, 206, 240, 241, 244, 244, 256, 257, 262, 262, 269, 269, 287, 289, 295, 296, 300, 300, 305, 305, 310, 314, 319, 323, 327, 332, 340, 342, 347, 348, 361, 362, 392, 392], "q = (1/2, 1/2, 1/2)": [38, 40, 74, 74, 118, 121, 131, 132, 134, 136, 138, 138, 154, 155, 167, 168, 171, 172, 195, 200, 203, 208, 240, 240, 244, 245, 256, 258, 260, 262, 269, 269, 287, 289, 294, 296, 299, 301, 305, 305, 311, 315, 317, 318, 331, 333, 340, 342, 346, 347, 361, 362, 392, 392]}, "dispersion_cm-1": {"(ζ, 0, 0)": {"ζ = 0": [0, 0, 0, 28, 38, 50, 52, 68, 70, 72, 96, 115, 118, 118, 121, 129, 148, 156, 173, 186, 196, 197, 206, 210, 240, 247, 249, 254, 255, 262, 266, 267, 270, 271, 275, 280, 280, 288, 292, 292, 309, 309, 310, 323, 328, 340, 347, 349, 360, 361, 367, 373, 390, 395], "ζ = 1/2*": [21, 22, 28, 41, 48, 50, 56, 62, 64, 64, 95, 115, 117, 121, 122, 126, 148, 165, 169, 186, 195, 197, 201, 210, 241, 248, 250, 254, 255, 263, 266, 267, 269, 269, 275, 277, 280, 286, 292, 295, 306, 309, 311, 319, 331, 340, 344, 351, 357, 360, 372, 373, 391, 395], "ζ = 1": [17, 21, 29, 35, 49, 52, 53, 66, 72, 74, 101, 112, 119, 120, 122, 127, 148, 157, 174, 186, 194, 198, 206, 209, 238, 248, 248, 254, 255, 264, 265, 267, 269, 270, 275, 278, 280, 289, 292, 293, 305, 307, 311, 322, 330, 334, 346, 354, 356, 362, 370, 376, 390, 397]}, "(0, ζ, 0)": {"ζ = 0": [0, 0, 0, 28, 38, 50, 52, 68, 70, 72, 96, 115, 118, 118, 121, 129, 148, 156, 173, 186, 196, 197, 206, 210, 240, 247, 249, 254, 255, 262, 266, 267, 270, 271, 275, 280, 280, 288, 292, 292, 309, 309, 310, 323, 328, 340, 347, 349, 360, 361, 367, 373, 390, 395], "ζ = 1/2*": [37, 40, 73, 73, 118, 121, 131, 132, 134, 136, 137, 140, 155, 155, 168, 168, 170, 172, 196, 198, 206, 206, 240, 240, 245, 245, 257, 257, 261, 262, 268, 270, 287, 289, 295, 295, 300, 301, 305, 305, 310, 316, 317, 320, 329, 334, 340, 341, 347, 347, 361, 363, 392, 392], "ζ = 1": [17, 21, 29, 35, 49, 52, 53, 66, 72, 74, 101, 112, 119, 120, 122, 127, 148, 157, 174, 186, 194, 198, 206, 209, 238, 248, 248, 254, 255, 264, 265, 267, 269, 270, 275, 278, 280, 289, 292, 293, 305, 307, 311, 322, 330, 334, 346, 354, 356, 362, 370, 376, 390, 397]}, "(0, 0, ζ)": {"ζ = 0": [0, 0, 0, 28, 38, 50, 52, 68, 70, 72, 96, 115, 118, 118, 121, 129, 148, 156, 173, 186, 196, 197, 206, 210, 240, 247, 249, 254, 255, 262, 266, 267, 270, 271, 275, 280, 280, 288, 292, 292, 309, 309, 310, 323, 328, 340, 347, 349, 360, 361, 367, 373, 390, 395], "ζ = 1/4*": [11, 13, 25, 27, 33, 51, 55, 63, 69, 69, 93, 115, 118, 120, 121, 128, 147, 159, 172, 186, 196, 197, 202, 209, 241, 247, 249, 254, 255, 262, 266, 267, 270, 270, 275, 280, 280, 287, 292, 294, 308, 309, 310, 321, 329, 341, 347, 348, 359, 360, 369, 373, 390, 395], "ζ = 1/2": [19, 20, 24, 27, 46, 48, 55, 62, 63, 65, 90, 115, 118, 121, 123, 126, 147, 163, 170, 186, 195, 196, 198, 209, 242, 247, 250, 255, 255, 263, 266, 267, 270, 270, 276, 279, 280, 287, 292, 295, 307, 309, 310, 320, 329, 342, 347, 348, 358, 359, 371, 371, 390, 395]}}, "density_of_states": {"bin_width_cm-1": 20, "percent_of_modes": [0, 2, 4, 5, 2, 4, 7, 4, 4, 4, 5, 3, 9, 8, 10, 8, 7, 6, 3, 4]}, "mean_frequency_cm-1": 229, "mean_frequency_by_element_cm-1": {"Mn": 211, "Ta": 100, "S": 256}, "debye_temperature_of_the_mean_frequency_K": 439, "widest_gap_cm-1": 12, "branch_groups": [{"branches": 52, "range_cm-1": [0, 376], "kinetic_energy_percent": {"S": 66, "Mn": 23, "Ta": 11}}, {"branches": 2, "range_cm-1": [388, 398], "kinetic_energy_percent": {"S": 91}}], "zero_point_energy_meV_per_atom": 42.5, "vibrational_free_energy_meV_per_atom": {"50 K": 42, "100 K": 39, "200 K": 25, "298 K": 1, "600 K": -114, "1000 K": -324}, "vibrational_entropy_J_per_K_mol_atoms": {"50 K": 2.8, "100 K": 8.2, "200 K": 19.2, "298 K": 27.6, "600 K": 44.0, "1000 K": 56.5}, "isochoric_heat_capacity_J_per_K_mol_atoms": {"50 K": 4.7, "100 K": 11.6, "200 K": 19.6, "298 K": 22.2, "600 K": 24.2, "1000 K": 24.7}, "isochoric_specific_heat_at_298_K_J_per_g_K": 0.414, "mean_on_site_force_constant_N_per_m": {"Mn": 175, "Ta": 181, "S": 137}, "rms_displacement_along_one_axis_at_298_K_Å": {"Mn": 0.106, "Ta": 0.121, "S": 0.109}, "rms_displacement_along_one_axis_at_0_K_Å": {"Mn": 0.045, "Ta": 0.038, "S": 0.051}, "rms_displacement_by_axis_at_298_K_Å": {"Mn": {"a": 0.109, "b": 0.088, "c": 0.129}, "Ta": {"a": 0.117, "b": 0.098, "c": 0.15}, "S": {"a": 0.108, "b": 0.098, "c": 0.125}}}, "structure": {"cell": {"a": 15.067, "b": 3.407, "c": 14.246, "beta": 106.65}, "sites": [["Mn", "4i", 0.3282, 0, 0.0813], ["Mn", "4i", 0.3337, 0, 0.5829], ["Ta", "4i", 0.0128, 0, 0.75], ["S", "4i", 0.1644, 0, 0.3032], ["S", "4i", 0.1713, 0, 0.0346], ["S", "4i", 0.173, 0, 0.5325], ["S", "4i", 0.1731, 0, 0.7935], ["S", "4i", 0.4951, 0, 0.1283], ["S", "4i", 0.4971, 0, 0.6212]], "relaxed_in": "r²SCAN+rVV10", "starting_structure": "a calculated one from the Alexandria database"}, "ground_state": {"method": "r²SCAN+rVV10", "program": "dft", "energy_above_hull_meV_per_atom": 30, "magnetic_order": "antiferromagnetic"}, "notes_on_the_results": {"notes": ["The zone's boundary is listed only where a wave doubles the cell. The softest mode there has 39% of its kinetic energy on S, 38% on Ta and 23% on Mn.", "The displacements are rough, since they rest on long waves that slide layers, chains or molecules past one another.", "The forces are those of its calculated antiferromagnetic order at 0 K.", "The remaining notes are on the crystal's structure and ground state.", "The crystal's relaxation began in space group C2/m with 9 atoms in the primitive cell, and didn't keep that symmetry.", "Against the structure on which the magnetic orders were first compared, the lowest one's relaxation strains the crystal by up to 1.8% and shifts atoms by up to 0.19 Å."]}, "run_times": {"this_property": ["r²SCAN+rVV10 single point, 201 runs (spin-polarised): from 96 s (36 atoms, 84 k-points) to 9.6 min (72 atoms, 80 k-points) on 16 vCPUs, summing to 14 h.", "phonopy, phonon spectrum and thermal properties from given force constants (18 atoms): 3 s on 4 vCPUs (AMD EPYC).", "phonopy, phonon density of states from given force constants (18 atoms): 2 s on 4 vCPUs (AMD EPYC).", "phonopy, phonon dispersion from given force constants (18 atoms): 2 s on 4 vCPUs (AMD EPYC).", "Together these used 226 vCPU-hours."]}}